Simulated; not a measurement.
{"series": "Core levels of the products of the adsorption of the disubstituted silanes, SiH2X2, on fluorinated wurtzite ZnO(10-10), with 11.9 F per nm²", "what_changes": "the group X", "about": "These values are gathered from the members' own records, and the series may have further members that aren't given here. A pair of members is compared in the methods that have both. The methods disagree on it if two put it in opposite orders, each by more than any stated margin, and it's otherwise too close to tell if one is within that margin. Signs are counted likewise. A percentage is null where the mean size is within the margin. Agreement between methods doesn't show that they're right.", "quantities": [{"quantity": "Si 2p3/2 binding energy from the clean face's vacuum level, in eV", "methods_and_checks": ["Plane-wave PAW DFT in VASP 6.6.1, as the difference of total energies with and without a core hole, corrected on a surface for the hole's periodic images. Each functional takes the same structure, which r²SCAN+rVV10 in our DFT code relaxed, mostly from a learned potential's proposal. Each element's binding energies are tied to one measured line, so the functionals' agreement on their size shows little, and it's their changes between members that test them. The runs have a frozen core, and on our test molecules r²SCAN's 2p shifts of Al, Si, P and S were on average 6 to 7% larger than all-electron PySCF's, by up to 0.6 eV, and some metals' were off by as large a share or more. A small shift whose initial- and final-state parts nearly cancel can be off by a larger one. A member with unlike atoms of an element gives the sort that its note names. Unless the quantity names an element, that atom can be of another element from one member to the next, as the one that binds comes first. Outside metals each face has its own zero, its vacuum level, so a change of binding energy between faces includes that of their potentials, and spectra wouldn't show it as it stands. Members can differ in their site and coverage, and their own records have the known errors."], "members": [{"member": "SiH2Cl2", "note": "2p3/2 of Si in ClH2Si, bonded to 2 H and Cl, and to F of the surface; its sort is unchecked against measurements", "r²SCAN": 108.91, "HSE06": 109.04, "PBEsol": 108.65}, {"member": "SiH2I2", "note": "2p3/2 of Si in H2ISi, bonded to 2 H and I, and to F of the surface; its sort is unchecked against measurements", "r²SCAN": 108.39, "HSE06": 108.52, "PBEsol": 108.18}], "agreement": {"margin": 0.1, "all methods": {"on_each_member's_sign": {"agree": 2, "disagree": 0}, "on_each_pair's_order": {"agree": 1, "disagree": 0}}, "HSE06 against r²SCAN": {"on_each_member's_sign": {"agree": 2, "disagree": 0}, "on_each_pair's_order": {"agree": 1, "disagree": 0}, "mean_difference": 0.13, "mean_absolute_difference_as_percent_of_the_mean_size": 0.1, "mean_absolute_difference_in_changes_between_members_as_percent_of_their_mean_size": 0.0}, "PBEsol against r²SCAN": {"on_each_member's_sign": {"agree": 2, "disagree": 0}, "on_each_pair's_order": {"agree": 1, "disagree": 0}, "mean_difference": -0.235, "mean_absolute_difference_as_percent_of_the_mean_size": 0.2, "mean_absolute_difference_in_changes_between_members_as_percent_of_their_mean_size": 9.6}}}, {"quantity": "shift of the named atom's line from the free molecule's, in eV", "methods_and_checks": ["Plane-wave PAW DFT in VASP 6.6.1, as the difference of total energies with and without a core hole, corrected on a surface for the hole's periodic images. Each functional takes the same structure, which r²SCAN+rVV10 in our DFT code relaxed, mostly from a learned potential's proposal. Each element's binding energies are tied to one measured line, so the functionals' agreement on their size shows little, and it's their changes between members that test them. The runs have a frozen core, and on our test molecules r²SCAN's 2p shifts of Al, Si, P and S were on average 6 to 7% larger than all-electron PySCF's, by up to 0.6 eV, and some metals' were off by as large a share or more. A small shift whose initial- and final-state parts nearly cancel can be off by a larger one. A member with unlike atoms of an element gives the sort that its note names. Unless the quantity names an element, that atom can be of another element from one member to the next, as the one that binds comes first. Outside metals each face has its own zero, its vacuum level, so a change of binding energy between faces includes that of their potentials, and spectra wouldn't show it as it stands. Members can differ in their site and coverage, and their own records have the known errors."], "members": [{"member": "SiH2Cl2", "note": "2p3/2 of Si in ClH2Si, bonded to 2 H and Cl, and to F of the surface; counted from free SiH2Cl2's Si bonded to 2 H and 2 Cl; its sort is unchecked against measurements", "r²SCAN": 0.06, "HSE06": 0.16, "PBEsol": -0.08}, {"member": "SiH2I2", "note": "2p3/2 of Si in H2ISi, bonded to 2 H and I, and to F of the surface; counted from free SiH2I2's Si bonded to 2 H and 2 I; its sort is unchecked against measurements", "r²SCAN": 0.37, "HSE06": 0.44, "PBEsol": 0.21}], "agreement": {"margin": 0.1, "all methods": {"on_each_member's_sign": {"agree": 1, "disagree": 0, "too_close_to_tell": 1}, "on_each_pair's_order": {"agree": 1, "disagree": 0}}, "HSE06 against r²SCAN": {"on_each_member's_sign": {"agree": 1, "disagree": 0, "too_close_to_tell": 1}, "on_each_pair's_order": {"agree": 1, "disagree": 0}, "mean_difference": 0.085, "mean_absolute_difference_as_percent_of_the_mean_size": 39.5, "mean_absolute_difference_in_changes_between_members_as_percent_of_their_mean_size": 9.7}, "PBEsol against r²SCAN": {"on_each_member's_sign": {"agree": 1, "disagree": 0, "too_close_to_tell": 1}, "on_each_pair's_order": {"agree": 1, "disagree": 0}, "mean_difference": -0.15, "mean_absolute_difference_as_percent_of_the_mean_size": 69.8, "mean_absolute_difference_in_changes_between_members_as_percent_of_their_mean_size": 6.5}}}, {"quantity": "shift from the substrate's own line, of a surface atom that the species has changed, in eV", "methods_and_checks": ["Plane-wave PAW DFT in VASP 6.6.1, as the difference of total energies with and without a core hole, corrected on a surface for the hole's periodic images. Each functional takes the same structure, which r²SCAN+rVV10 in our DFT code relaxed, mostly from a learned potential's proposal. Each element's binding energies are tied to one measured line, so the functionals' agreement on their size shows little, and it's their changes between members that test them. The runs have a frozen core, and on our test molecules r²SCAN's 2p shifts of Al, Si, P and S were on average 6 to 7% larger than all-electron PySCF's, by up to 0.6 eV, and some metals' were off by as large a share or more. A small shift whose initial- and final-state parts nearly cancel can be off by a larger one. A member with unlike atoms of an element gives the sort that its note names. Unless the quantity names an element, that atom can be of another element from one member to the next, as the one that binds comes first. Outside metals each face has its own zero, its vacuum level, so a change of binding energy between faces includes that of their potentials, and spectra wouldn't show it as it stands. Members can differ in their site and coverage, and their own records have the known errors."], "members": [{"member": "SiH2Cl2", "note": "2p3/2 of surface Zn bonded to 2 O and F, and to Cl of the species; its sort is unchecked against measurements", "r²SCAN": 0.35, "HSE06": 0.32, "PBEsol": 0.34}, {"member": "SiH2I2", "note": "2p3/2 of surface Zn bonded to 2 F and O, and to I of the species; its sort is unchecked against measurements", "r²SCAN": 0.75, "HSE06": 0.71, "PBEsol": 0.69}], "agreement": {"margin": 0.1, "all methods": {"on_each_member's_sign": {"agree": 2, "disagree": 0}, "on_each_pair's_order": {"agree": 1, "disagree": 0}}, "HSE06 against r²SCAN": {"on_each_member's_sign": {"agree": 2, "disagree": 0}, "on_each_pair's_order": {"agree": 1, "disagree": 0}, "mean_difference": -0.035, "mean_absolute_difference_as_percent_of_the_mean_size": 6.4, "mean_absolute_difference_in_changes_between_members_as_percent_of_their_mean_size": 2.5}, "PBEsol against r²SCAN": {"on_each_member's_sign": {"agree": 2, "disagree": 0}, "on_each_pair's_order": {"agree": 1, "disagree": 0}, "mean_difference": -0.035, "mean_absolute_difference_as_percent_of_the_mean_size": 6.4, "mean_absolute_difference_in_changes_between_members_as_percent_of_their_mean_size": 12.5}}}]}